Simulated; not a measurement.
{"formula": "Co2AuAl3", "space_group": "P4/mmm", "property": "electric field gradients and quadrupole couplings", "method": {"name": "r²SCAN", "program": "dft", "known_error": "These runs use the DFT code's usual PAW data, as the ground state did."}, "notes": ["The gradients are for atoms at rest. Vzz is the tensor's principal value of largest size. A coupling is the size of eQVzz/h, for the isotope's tabulated quadrupole moment Q (Stone, IAEA, INDC(NDS)-0833, 2021). A site's number counts its element's sites in the structure's order.", "Spin–orbit coupling is left out, which can move the gradients at and beside Au. In our tests it moved some heavy elements' by next to nothing, and Bi's in Bi₂Se₃ by over half.", "The gradients are those of the magnetic state, whose order, uneven filling of the orbitals or slight distortion can give a site a gradient or an asymmetry that the structure's symmetry forbids. Where it makes a site's atoms differ, the largest is given. An NQR line leaves out the hyperfine field of that order, which would split it.", "The remaining notes are on the crystal's structure and ground state.", "r²SCAN puts the magnetic metals Cr, Fe and Co too low in energy beside many of their compounds, so one that has been made can seem unstable, most of all where that element is among its competing phases.", "r²SCAN can give a metal moments that are too large, or that the real one lacks, and can choose the wrong order."], "caution": "Some of these results are doubtful; see the notes after them.", "structure": {"cell": {"a": 2.955, "c": 8.929}, "sites": [["Co", "2g", 0, 0, 0.3399], ["Au", "1a", 0, 0, 0], ["Al", "1d", 0.5, 0.5, 0.5], ["Al", "2h", 0.5, 0.5, 0.1982]], "relaxed_in": "r²SCAN", "starting_structure": "a calculated one from the Alexandria database"}, "values": {"sites": {"Co": {"Vzz_1e21_V_per_m2": 1.28, "asymmetry": 0.0, "isotope": "59Co", "quadrupole_coupling_size_MHz": 13.0, "highest_NQR_line_MHz": 2.78}, "Au": {"Vzz_1e21_V_per_m2": -8.94, "asymmetry": 0.0, "Vzz_axis": "along c (towards a neighbouring Co)", "isotope": "197Au", "quadrupole_coupling_size_MHz": 118, "highest_NQR_line_MHz": 59.1}, "Al1": {"Vzz_1e21_V_per_m2": -0.19, "asymmetry": 0.0, "isotope": "27Al", "quadrupole_coupling_size_MHz": 0.675, "highest_NQR_line_MHz": 0.203}, "Al2": {"Vzz_1e21_V_per_m2": 0.76, "asymmetry": 0.0, "isotope": "27Al", "quadrupole_coupling_size_MHz": 2.71, "highest_NQR_line_MHz": 0.813}}}, "ground_state": {"method": "r²SCAN", "program": "dft", "energy_above_hull_meV_per_atom": 51, "magnetic_order": "ferromagnetic", "kind_of_order_is_decided_in_this_method": false}, "notes_on_the_results": {"notes": ["By Löwdin's projections in the DFT code, Au's d orbitals hold 9.59 electrons, and dxy + dx²−y² − (dxz + dyz)/2 − dz² is +0.04, with z along the axis of Vzz. These counts move charge from anions to cations, so they compare only between sites with like neighbours, and to about 0.03 electron. A positive imbalance makes Vzz more positive, but uneven p orbitals, which aren't counted, often outweigh it.", "The gradient at Au is less sure than the known error says. Those of linear gold(I) were 11 to 38% too small, and those of square-planar gold(III) up to 1.9 mm/s off, most of all where the measured one is near zero.", "At Co, Al1 and Al2, a coarser mesh of k-points may change the gradient by up to a quarter, or by 0.04 × 10²¹ V/m² where it is small.", "The remaining notes are on the crystal's structure and ground state.", "The magnetic order is undecided, since the lowest states are too close to rank with confidence."]}, "run_times": {"this_property": ["r²SCAN single point with electric field gradients (6 atoms, 5,120 k-points, spin-polarised): 3.9 min on 4 vCPUs (Intel Xeon).", "r²SCAN single point with electric field gradients on a coarser k-mesh as a check (6 atoms, 2,250 k-points, spin-polarised): 2.5 min on 4 vCPUs (Intel Xeon).", "r²SCAN single point (6 atoms, 1,152 k-points, spin-polarised): 54 s on 4 vCPUs (AMD EPYC).", "Together these used 29 vCPU-minutes."]}}